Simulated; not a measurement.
{"material": "amorphous Zr₆₇Lu₃₃ oxynitride with 50% N", "nominal_atomic_percent": {"Lu": 13.37, "N": 29.74, "O": 29.74, "Zr": 27.15}, "how_its_cells_were_made": "The learned potential PET-MAD-S 1.6 cooled 6 melts of about 98 atoms (starting temperature 4000 to 4400 K) at 88 to 850 K/ps, with its pressure corrected to DFT's, to 45% of their starting temperature, and then to 300 K in a few ps. VASP, in r²SCAN+rVV10 without spin, then relaxed each glass's atoms and volume at 0 K. Springs kept the hot anions from pairing. So fast a quench leaves more disorder than a real glass has, and the composition may really crystallise or unmix.", "cell": "Number 6 of 6. One cell's values scatter about the glass's.", "atoms_in_the_cell": {"Lu": 13, "N": 29, "O": 30, "Zr": 27}, "structure": {"method": "A learned potential's quench, last relaxed in r²SCAN+rVV10 by our DFT code.", "cubic_cell_side_angstrom": 11.112, "positions_angstrom": {"Lu": [[8.13, 4.19, 1.24], [1.47, 0.65, 3.42], [4.28, 1.36, 9.22], [9.92, 5.93, 3.49], [10.31, 2.76, 4.94], [7.65, 10.2, 9.24], [8.04, 6.61, 9.62], [3.11, 6.16, 0.89], [10.16, 10.9, 7.09], [5.28, 5.11, 6.89], [6.01, 7.82, 1.02], [2.1, 10.12, 8.39], [3.25, 9.57, 0.54]], "N": [[1.97, 7.93, 1.45], [3.01, 4.05, 2.27], [6.12, 5.96, 8.68], [4.98, 2.29, 0.11], [5.15, 3.94, 4.79], [9.19, 4.5, 9.57], [8.15, 2.31, 5.14], [8.1, 0.32, 11.0], [0.51, 5.73, 8.53], [1.43, 4.67, 0.2], [2.3, 3.76, 6.65], [5.71, 1.0, 2.98], [0.49, 4.39, 3.84], [10.08, 7.28, 10.6], [3.03, 2.07, 4.28], [4.99, 3.15, 7.95], [5.71, 1.1, 6.02], [1.02, 8.75, 7.05], [6.57, 8.83, 7.56], [8.61, 10.73, 3.01], [5.33, 10.05, 1.11], [9.09, 6.92, 7.63], [0.0, 10.63, 0.95], [3.84, 9.02, 7.8], [2.76, 6.55, 4.57], [3.93, 8.84, 4.9], [2.91, 10.23, 2.68], [10.33, 2.87, 7.58], [3.86, 4.85, 10.25]], "O": [[7.84, 2.21, 1.77], [1.77, 1.84, 1.23], [6.05, 8.33, 3.09], [9.46, 4.81, 5.4], [10.76, 1.93, 2.92], [6.88, 5.5, 0.16], [2.8, 0.06, 10.26], [10.45, 2.2, 11.09], [3.01, 0.87, 7.39], [0.43, 1.15, 5.76], [6.41, 10.01, 4.93], [1.17, 8.92, 9.96], [8.5, 0.84, 7.98], [4.76, 6.38, 2.16], [3.57, 6.29, 7.67], [9.61, 9.51, 8.61], [5.84, 0.2, 8.54], [10.68, 7.86, 2.63], [8.83, 7.53, 4.44], [7.34, 4.17, 6.93], [9.04, 9.71, 5.78], [10.12, 4.82, 1.49], [6.39, 6.47, 5.49], [6.87, 8.32, 10.2], [2.16, 2.71, 9.39], [0.43, 0.55, 8.74], [7.24, 2.71, 9.43], [7.95, 5.06, 3.11], [4.26, 7.77, 10.81], [0.57, 9.88, 4.13]], "Zr": [[4.94, 6.98, 4.07], [7.91, 7.9, 6.27], [2.36, 4.52, 4.52], [9.37, 0.74, 1.46], [4.02, 2.25, 6.15], [1.14, 2.17, 7.47], [0.89, 0.79, 10.8], [5.16, 7.77, 8.9], [9.72, 9.28, 3.89], [0.67, 3.58, 1.95], [2.76, 7.81, 6.44], [4.94, 10.09, 3.23], [10.88, 7.92, 8.53], [5.28, 10.13, 6.66], [2.41, 4.8, 8.67], [10.81, 5.36, 10.56], [7.26, 0.64, 4.3], [7.41, 4.21, 4.9], [3.12, 3.23, 0.28], [6.92, 2.14, 7.34], [9.84, 4.93, 7.53], [4.52, 2.78, 3.16], [1.98, 8.54, 3.42], [6.31, 0.82, 0.9], [0.13, 8.54, 0.66], [5.81, 4.28, 9.86], [9.23, 2.35, 9.4]]}}, "density": {"method": "The volume that VASP's r²SCAN+rVV10 gave after the learned potential's quench.", "known_error": "It was 4% from the measured density (root mean square) in 45 oxide glasses and dense films.", "g_per_cm3": 6.81}, "thermal_conductivity": {"method": "Calculated by the harmonic theory of Allen and Feldman, in r²SCAN+rVV10 without spin, by our plane-wave PAW DFT code. That relaxed the cell's atoms again at its volume, to 0.003 eV/Å, and found its force constants by perturbation theory, at 500 eV and Γ. They were interpolated to 4×4×4 wavevectors, with the long-ranged forces of the Born charges. A mode's diffusivity sums its couplings to the others by the heat flux, and we gave that sum's delta function a Gaussian's standard deviation of 1.1 meV, which is four spacings of the lower half of the modes. The modes have Bose–Einstein statistics, and the structure is frozen at every temperature. Anharmonicity, the long free paths of sound waves, any electrons' heat and a film's interfaces are left out.", "known_error": "It usually reads low, and it failed its check on films. For about 55 bulk oxide glasses at room temperature, it gave a median 0.8 of the measured value, and 0.65 to 1.1 for eight in ten. About a quarter of those were measured as diffusivities, which we multiplied by our own heat capacities. For 19 oxide and nitride films the median was 0.8 too, but that range was 0.5 to 1.6, and it predicted the changes between one laboratory's films no better than assuming none. In–Zn and In–Ga–Zn oxides read 0.45 to 0.75, and no oxide of Hf or Zr could be checked. Other temperatures are nearly unchecked, and the cold values can be much lower still, as Si₃N₄'s was at 100 K.", "at_300_k_w_per_m_k": 0.795, "along_x_y_and_z_at_300_k_w_per_m_k": [0.826, 0.764, 0.795], "by_temperature_w_per_m_k": {"100 K": 0.403, "150 K": 0.551, "200 K": 0.661, "250 K": 0.74, "300 K": 0.795, "400 K": 0.863, "500 K": 0.901, "600 K": 0.923}}, "dielectric_response": {"method": "Perturbation theory in r²SCAN+rVV10 by our DFT code, on a shifted 2×2×2 mesh, with the ions' part from the harmonic modes at Γ. One soft mode can dominate that part in a cell.", "known_error": "These weren't themselves checked against measurements. In 356 oxide cells both constants were a median 2% above those of a method in VASP, whose static constant erred by about 25% against measured oxides. That one was 1.6 to 1.8 times too high for five of nine films with much La or Zr, and only 0.4 to 0.6 of the four highest measured constants, those of Nb₂O₅, SrTa₂O₆, LaLuO₃ and a bismuth borate.", "electronic_dielectric_constant": 5.98, "static_dielectric_constant": 25.7, "mean_born_charges_e": {"Lu": 3.77, "N": -3.34, "O": -2.7, "Zr": 4.76}}, "notes_on_the_results": {"remarks": ["4 of the 6 melts showed Bragg peaks at first, and ended amorphous only when cooled again, faster."]}, "run_times": ["r²SCAN+rVV10 relaxation, perturbation theory with a field and Allen–Feldman sums in our DFT code (99 atoms): 700 s on 16 vCPUs (AMD EPYC)."]}